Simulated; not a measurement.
{"material": "Mo(110) on B₂O₃(01−11) (trigonal boria structure)", "family": "metal films on oxides and halides", "design": {"metal": "Mo(110)", "substrate": "B2O3(01-11)"}, "interface": "Mo(110) on B₂O₃(01−11) (trigonal boria structure)", "metal_structure": "bcc", "model": "A clean film on a clean face, at 0 K. It is strained to a common cell with at least six of its atoms to a layer, and never to a smaller one or a multiple of that, even where the two lattices match, so it usually meets the face at many different sites. The work of adhesion is the work to part them, or twice the metal's surface energy if that is less. The contact angle follows from it by the Young–Dupré equation.", "method": "r²SCAN+rVV10 with PAW at 450 eV, in the DFT code. The learned potential PET-MAD searched for the face's reconstruction and the film's placing, and DFT relaxed the lowest that it found, with the ceramic's lower half held and the film's outer layers rigid. There is no dipole correction. Each material's crystal and surface energy, and an insulator's band edges, were calculated once beforehand, and aren't among this design's timed runs.", "check_against_measurements": {"summary": "The work of adhesion was compared with published wetting, mostly read at second hand (Harding 1970, Ogino 1973, Li 1992, Gladkikh 2015, and others). Nearly all is of liquid drops, whose works were divided by 0.78, the median ratio of the liquids' measured tensions to the calculated surface energies. On 46 pairs, changes were 0.73 J/m² off, against 0.84 for predicting none, but changes of substrate alone were no better than predicting none, and Fe, Co and Ni on silica came out about 1 J/m² too low. So the least change is supported only for a change of metal. A single contact angle, fitted to all pairs, does better, at 0.60. Pairs that reacted in the laboratory were left out, though some are allowed here, such as Ti on MgO. The angle was not scored, and the height and the barrier are unchecked. Three pairs that were found later, on Y₂O₃ and BaTiO₃, were missed by 0.4 to 0.6 J/m², and leave those figures nearly as they are. Only 16 of the listed crystals were compared, so the rest are unchecked, as are films of Sb, Bi and compounds.", "properties": {"work of adhesion": {"bar": "missed, with an error in a change of 0.73 J/m² where at most 0.45 was allowed, and 73% of signs right where 80% were needed", "least_change_taken_as_resolved": "0.8 J/m²"}}, "failed": {"a work of adhesion's change between two substrates": "an error in a change of 0.68 J/m², against a bar of 0.45 and 0.60 for predicting no change"}}, "known_limit": "The work to part is the strained film's, while the metal's surface energy is the unstrained one. The contact angle, the cap on the work of adhesion and any interface energy therefore mix the two, and may be biased where the strain changes the film's area by over 5%, as it does in this cell. The size of that bias wasn't calculated.", "work_of_adhesion_J_per_m2": 0.76, "work_to_part_J_per_m2": 0.76, "work_to_part_before_sides_relax_J_per_m2": 2.07, "work_to_part_by_PET_MAD_J_per_m2": 0.42, "given_back_as_sides_relax_J_per_m2": {"film": 0.07, "ceramic": 1.24}, "contact_angle_degrees": 141, "metal_surface_energy_J_per_m2": 3.37, "ceramic_surface_energy_mean_of_both_faces_J_per_m2": 0.57, "first_layer_above_highest_ceramic_atom_angstrom": 1.98, "first_layer_to_nearest_ceramic_atom": {"Mo–O": {"least_angstrom": 2.16, "mean_angstrom": 2.51, "film_atoms": 12, "film_atoms_near_the_least": 7, "near_means_within_angstrom": 0.35}, "Mo–B": {"least_angstrom": 2.35, "mean_angstrom": 2.79, "film_atoms": 12, "film_atoms_near_the_least": 5, "near_means_within_angstrom": 0.35}}, "in_the_top_angstrom_of_a_cell_of_the_bare_face": "4 O and 3 B", "area_angstrom2": 78.1, "film_principal_strains": [-0.0274, -0.042], "angle_as_laid_between_film_shortest_in_plane_bond_and_face_shortest_repeat_degrees": 34.9, "k_mesh": [6, 2, 1], "electron_barrier_with_HSE06_edges_eV": 3.26, "ceramic_HSE06_gap_on_its_mesh_eV": 8.53, "barrier_range_over_the_middle_atoms_eV": 0.66, "barrier_definition": "The bulk's HSE06 conduction edge, lined up on the electrostatic potential at the slab's middle atoms, less the slab's r²SCAN+rVV10 Fermi level. The range is the span of those atoms' line-ups. That span is between single sites of a thin, relaxed slab, and isn't the mean's error. In 173 test designs the innermost atoms alone moved the mean by at most about 0.25 eV.", "bulk_HSE06_and_r2SCAN_edges_seconds_on_16_CPUs": 144, "crystals": ["B₂O₃ is indexed in P3121, with a = 4.324 Å, c = 8.221 Å, as DFT relaxed it. It started from the Crystallography Open Database's entry 1510796, which PET-MAD relaxed first."], "structure_relaxed_by_PET_MAD": {"cell_angstrom": [[4.324, 0.0, 0.0], [0.0, 18.068, 0.0], [0.0, 0.0, 29.038]], "elements": ["O", "O", "B", "B", "O", "O", "O", "O", "B", "B", "O", "O", "B", "B", "O", "O", "B", "B", "O", "O", "B", "B", "O", "O", "O", "O", "B", "B", "O", "O", "O", "O", "B", "B", "O", "O", "O", "O", "B", "B", "O", "O", "B", "B", "O", "O", "B", "B", "O", "O", "B", "B", "O", "O", "O", "O", "B", "B", "O", "O", "O", "O", "B", "B", "O", "O", "O", "O", "B", "B", "O", "O", "B", "B", "O", "O", "B", "B", "O", "O", "B", "B", "O", "O", "O", "O", "B", "B", "O", "O", "Mo", "Mo", "Mo", "Mo", "Mo", "Mo", "Mo", "Mo", "Mo", "Mo", "Mo", "Mo", "Mo", "Mo", "Mo", "Mo", "Mo", "Mo", "Mo", "Mo", "Mo", "Mo", "Mo", "Mo", "Mo", "Mo", "Mo", "Mo", "Mo", "Mo", "Mo", "Mo", "Mo", "Mo", "Mo", "Mo", "Mo", "Mo", "Mo", "Mo", "Mo", "Mo", "Mo", "Mo", "Mo", "Mo", "Mo", "Mo"], "positions_angstrom": [[1.772, 1.654, 5.5], [3.934, 10.688, 5.5], [2.353, 0.506, 5.929], [0.191, 9.541, 5.929], [3.866, 8.329, 5.776], [1.704, 17.363, 5.776], [0.318, 3.383, 6.043], [2.48, 12.417, 6.043], [1.212, 2.461, 6.46], [3.374, 11.495, 6.46], [2.79, 4.724, 6.381], [0.628, 13.758, 6.381], [4.155, 4.572, 6.436], [1.993, 13.606, 6.436], [3.462, 0.568, 6.755], [1.3, 9.602, 6.755], [2.002, 5.764, 6.763], [4.164, 14.798, 6.763], [0.629, 5.652, 6.752], [2.791, 14.687, 6.752], [3.601, 7.736, 6.985], [1.44, 16.77, 6.985], [2.503, 6.954, 7.182], [0.341, 15.988, 7.182], [1.518, 2.213, 7.79], [3.68, 11.248, 7.79], [3.154, 0.044, 7.98], [0.992, 9.078, 7.98], [4.272, 8.184, 8.108], [2.111, 17.218, 8.108], [4.181, 3.432, 8.932], [2.019, 12.466, 8.932], [0.929, 2.578, 8.971], [3.091, 11.612, 8.971], [3.858, 0.453, 9.068], [1.696, 9.487, 9.068], [2.488, 4.891, 9.532], [0.326, 13.925, 9.532], [3.524, 4.095, 9.93], [1.362, 13.129, 9.93], [0.635, 6.233, 9.938], [2.797, 15.267, 9.938], [1.998, 6.078, 9.995], [4.16, 15.112, 9.995], [1.509, 2.162, 10.154], [3.671, 11.196, 10.154], [4.157, 7.298, 10.229], [2.004, 16.334, 10.287], [2.796, 7.14, 10.333], [0.641, 16.152, 10.385], [3.564, 0.204, 10.392], [1.386, 9.227, 10.373], [0.332, 8.459, 10.776], [2.513, 17.495, 10.797], [3.887, 3.868, 11.234], [1.641, 12.904, 11.265], [0.964, 1.717, 11.324], [3.11, 10.739, 11.307], [4.23, 0.866, 11.398], [2.047, 9.884, 11.384], [2.11, 5.057, 12.245], [4.306, 14.184, 12.475], [3.25, 4.281, 12.346], [1.004, 13.236, 12.421], [1.607, 2.114, 12.496], [3.721, 11.08, 12.498], [0.392, 6.368, 13.106], [2.738, 15.493, 13.74], [1.506, 5.618, 13.322], [3.749, 14.588, 13.667], [2.826, 7.7, 13.256], [0.826, 16.758, 14.421], [4.197, 7.581, 13.362], [2.247, 16.585, 14.463], [3.768, 3.96, 13.568], [1.456, 12.63, 13.57], [2.019, 8.723, 13.664], [4.376, 17.92, 14.71], [0.658, 8.65, 13.675], [2.977, 17.806, 14.46], [1.406, 2.011, 13.818], [3.425, 10.784, 13.78], [0.557, 1.156, 14.485], [2.547, 9.843, 14.255], [1.95, 5.257, 14.593], [4.149, 13.882, 14.798], [2.869, 4.074, 14.649], [0.638, 12.638, 14.708], [2.045, 2.868, 14.708], [4.02, 11.496, 14.814], [2.69, 9.073, 16.754], [4.902, 10.624, 16.74], [2.677, 12.072, 16.766], [4.962, 13.634, 16.826], [2.765, 15.051, 16.861], [4.99, 16.543, 16.741], [2.807, 18.011, 16.747], [4.87, 19.52, 16.753], [2.737, 21.012, 16.763], [4.786, 22.591, 16.706], [2.708, 24.062, 16.631], [4.839, 7.572, 16.842], [2.714, 7.524, 18.992], [4.883, 9.028, 18.989], [2.736, 10.534, 18.972], [4.902, 12.032, 19.001], [2.764, 13.535, 19.037], [4.929, 15.06, 19.067], [2.768, 16.559, 18.999], [4.92, 18.08, 18.982], [2.74, 19.579, 19.016], [4.901, 21.094, 18.99], [2.719, 22.599, 18.961], [4.881, 24.08, 18.939], [2.741, 9.033, 21.315], [4.903, 10.539, 21.315], [2.741, 12.045, 21.315], [4.903, 13.55, 21.315], [2.741, 15.056, 21.315], [4.903, 16.562, 21.315], [2.741, 18.067, 21.315], [4.903, 19.573, 21.315], [2.741, 21.079, 21.315], [4.903, 22.584, 21.315], [2.741, 24.09, 21.315], [4.903, 7.528, 21.315], [2.741, 7.528, 23.538], [4.903, 9.033, 23.538], [2.741, 10.539, 23.538], [4.903, 12.045, 23.538], [2.741, 13.55, 23.538], [4.903, 15.056, 23.538], [2.741, 16.562, 23.538], [4.903, 18.067, 23.538], [2.741, 19.573, 23.538], [4.903, 21.079, 23.538], [2.741, 22.584, 23.538], [4.903, 24.09, 23.538]]}, "structure_relaxed_by_DFT": {"cell_angstrom": [[4.324, 0.0, 0.0], [0.0, 18.068, 0.0], [0.0, 0.0, 29.038]], "elements": ["O", "O", "B", "B", "O", "O", "O", "O", "B", "B", "O", "O", "B", "B", "O", "O", "B", "B", "O", "O", "B", "B", "O", "O", "O", "O", "B", "B", "O", "O", "O", "O", "B", "B", "O", "O", "O", "O", "B", "B", "O", "O", "B", "B", "O", "O", "B", "B", "O", "O", "B", "B", "O", "O", "O", "O", "B", "B", "O", "O", "O", "O", "B", "B", "O", "O", "O", "O", "B", "B", "O", "O", "B", "B", "O", "O", "B", "B", "O", "O", "B", "B", "O", "O", "O", "O", "B", "B", "O", "O", "Mo", "Mo", "Mo", "Mo", "Mo", "Mo", "Mo", "Mo", "Mo", "Mo", "Mo", "Mo", "Mo", "Mo", "Mo", "Mo", "Mo", "Mo", "Mo", "Mo", "Mo", "Mo", "Mo", "Mo", "Mo", "Mo", "Mo", "Mo", "Mo", "Mo", "Mo", "Mo", "Mo", "Mo", "Mo", "Mo", "Mo", "Mo", "Mo", "Mo", "Mo", "Mo", "Mo", "Mo", "Mo", "Mo", "Mo", "Mo"], "positions_angstrom": [[1.772, 1.654, 5.5], [3.934, 10.688, 5.5], [2.353, 0.506, 5.929], [0.191, 9.541, 5.929], [3.866, 8.329, 5.776], [1.704, 17.363, 5.776], [0.318, 3.383, 6.043], [2.48, 12.417, 6.043], [1.212, 2.461, 6.46], [3.374, 11.495, 6.46], [2.79, 4.724, 6.381], [0.628, 13.758, 6.381], [4.155, 4.572, 6.436], [1.993, 13.606, 6.436], [3.462, 0.568, 6.755], [1.3, 9.602, 6.755], [2.002, 5.764, 6.763], [4.164, 14.798, 6.763], [0.629, 5.652, 6.752], [2.791, 14.687, 6.752], [3.601, 7.736, 6.985], [1.44, 16.77, 6.985], [2.503, 6.954, 7.182], [0.341, 15.988, 7.182], [1.518, 2.213, 7.79], [3.68, 11.248, 7.79], [3.154, 0.044, 7.98], [0.992, 9.078, 7.98], [4.272, 8.184, 8.108], [2.111, 17.218, 8.108], [4.181, 3.432, 8.932], [2.019, 12.466, 8.932], [0.929, 2.578, 8.971], [3.091, 11.612, 8.971], [3.858, 0.453, 9.068], [1.696, 9.487, 9.068], [2.488, 4.891, 9.532], [0.326, 13.925, 9.532], [3.524, 4.095, 9.93], [1.362, 13.129, 9.93], [0.635, 6.233, 9.938], [2.797, 15.267, 9.938], [1.998, 6.078, 9.995], [4.16, 15.112, 9.995], [1.509, 2.162, 10.154], [3.671, 11.196, 10.154], [4.159, 7.296, 10.251], [2.005, 16.332, 10.308], [2.794, 7.149, 10.313], [0.639, 16.159, 10.371], [3.566, 0.209, 10.405], [1.392, 9.233, 10.386], [0.336, 8.462, 10.772], [2.514, 17.497, 10.795], [3.898, 3.854, 11.217], [1.651, 12.901, 11.248], [0.969, 1.733, 11.341], [3.122, 10.756, 11.319], [4.233, 0.874, 11.397], [2.06, 9.891, 11.383], [2.152, 5.07, 12.233], [4.328, 14.178, 12.482], [3.28, 4.281, 12.347], [1.03, 13.238, 12.426], [1.615, 2.12, 12.498], [3.76, 11.102, 12.479], [0.427, 6.37, 13.094], [2.755, 15.472, 13.785], [1.553, 5.636, 13.323], [3.748, 14.55, 13.69], [2.848, 7.7, 13.22], [0.822, 16.765, 14.412], [4.218, 7.581, 13.342], [2.242, 16.574, 14.521], [3.816, 3.949, 13.545], [1.525, 12.628, 13.543], [2.044, 8.734, 13.62], [4.373, 17.928, 14.691], [0.677, 8.662, 13.628], [2.969, 17.808, 14.475], [1.402, 2.036, 13.834], [3.486, 10.77, 13.767], [0.546, 1.181, 14.491], [2.573, 9.853, 14.194], [2.016, 5.282, 14.575], [4.156, 13.806, 14.786], [2.945, 4.091, 14.663], [0.736, 12.601, 14.717], [2.068, 2.889, 14.7], [4.132, 11.424, 14.793], [2.654, 9.061, 16.799], [4.836, 10.588, 16.785], [2.62, 12.066, 16.765], [4.914, 13.63, 16.829], [2.75, 15.03, 16.85], [4.981, 16.538, 16.761], [2.798, 18.024, 16.777], [4.864, 19.546, 16.782], [2.685, 21.012, 16.774], [4.723, 22.584, 16.696], [2.648, 24.076, 16.657], [4.811, 7.541, 16.852], [2.677, 7.519, 19.018], [4.844, 9.024, 19.021], [2.69, 10.53, 19.002], [4.87, 12.036, 19.02], [2.721, 13.54, 19.027], [4.894, 15.068, 19.058], [2.723, 16.559, 19.017], [4.872, 18.069, 19.012], [2.705, 19.562, 19.023], [4.86, 21.083, 18.997], [2.687, 22.583, 18.97], [4.837, 24.081, 18.966], [2.7, 9.031, 21.3], [4.862, 10.536, 21.3], [2.7, 12.042, 21.3], [4.862, 13.548, 21.3], [2.7, 15.053, 21.3], [4.862, 16.559, 21.3], [2.7, 18.065, 21.3], [4.862, 19.57, 21.3], [2.7, 21.076, 21.3], [4.862, 22.582, 21.3], [2.7, 24.087, 21.3], [4.862, 7.525, 21.3], [2.7, 7.525, 23.523], [4.861, 9.031, 23.523], [2.7, 10.536, 23.523], [4.861, 12.042, 23.523], [2.7, 13.548, 23.523], [4.861, 15.053, 23.523], [2.7, 16.559, 23.523], [4.861, 18.065, 23.523], [2.7, 19.57, 23.523], [4.861, 21.076, 23.523], [2.7, 22.582, 23.523], [4.861, 24.087, 23.523]]}, "run_times": ["search of a film's placings with PET-MAD (138 atoms): 149 s on 16 vCPUs (AMD EPYC).", "r²SCAN+rVV10 relaxation of a slab, 5 runs (48 to 138 atoms): 95 to 371 s each on 16 vCPUs (AMD EPYC).", "r²SCAN+rVV10 levels of a slab (138 atoms): 72 s on 16 vCPUs (AMD EPYC)."]}